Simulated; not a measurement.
{"formula": "BaCoPdSb2", "space_group": "P4/nmm", "property": "Mössbauer parameters", "of": {"nucleus": "121Sb"}, "method": {"name": "r²SCAN", "program": "dft", "known_error": "In our tests its isomer shifts missed 16 measured ones by 0.5 mm/s on average, and its quadrupole couplings missed 83 measured ones of various elements, three of them Sb's, by 10% in the median."}, "notes": ["The parameters are for atoms at rest. Velocities are for the γ ray of 37.13 keV. The coupling is eQVzz, for the ground level's tabulated quadrupole moment Q of −543 mb (Stone, IAEA, INDC(NDS)-0833, 2021). A site's number counts its element's sites in the structure's order.", "The hyperfine field rests on the calculated magnetic order, leaves out its orbital and dipolar parts, and isn't given as a value. At Sb in Pd₂MnSb it was 15% too large (Phys. Rev. C 13, OSTI 7362589).", "The isomer shift is against InSb, from the density at the nucleus by a straight line that is fitted to the measured shifts of 16 sites. In our tests that line put InSb itself at +0.47 mm/s, and not at zero. How well it ranks similar crystals hasn't been tested.", "Spin–orbit coupling is left out, which can move the gradients at and beside Sb. In our tests it moved some heavy elements' by next to nothing, and Bi's in Bi₂Se₃ by over half.", "The gradients are those of the magnetic state, whose order, uneven filling of the orbitals or slight distortion can give a site a gradient or an asymmetry that the structure's symmetry forbids.", "The remaining notes are on the crystal's structure and ground state.", "r²SCAN puts the magnetic metals Cr, Fe and Co too low in energy beside many of their compounds, so one that has been made can seem unstable, most of all where that element is among its competing phases.", "r²SCAN can give a metal moments that are too large, or that the real one lacks, and can choose the wrong order."], "caution": "The crystal's structure or ground state is in some doubt; see the notes after the results.", "structure": {"origin_choice": 2, "cell": {"a": 4.695, "c": 10.926}, "sites": [["Ba", "2c", 0.25, 0.25, 0.2424], ["Co", "2a", 0.75, 0.25, 0], ["Pd", "2c", 0.25, 0.25, 0.6247], ["Sb", "2b", 0.75, 0.25, 0.5], ["Sb", "2c", 0.25, 0.25, 0.8813]], "relaxed_in": "r²SCAN", "starting_structure": "a calculated one from the Open Quantum Materials Database"}, "values": {"sites": {"Sb1": {"isomer_shift_mm_per_s": -0.66, "quadrupole_coupling_mm_per_s": 11.07, "Vzz_1e21_V_per_m2": -25.2, "asymmetry": 0.01, "Vzz_axis": "along c", "contact_hyperfine_field_T": null}, "Sb2": {"isomer_shift_mm_per_s": 1.44, "quadrupole_coupling_mm_per_s": null, "contact_hyperfine_field_T": null}}, "mean_isomer_shift_mm_per_s": 0.39}, "ground_state": {"method": "r²SCAN", "program": "dft", "energy_above_hull_meV_per_atom": 124, "magnetic_order": "antiferromagnetic"}, "notes_on_the_results": {"notes": ["At Sb1 the calculation gives a contact hyperfine field of size 1.9 T.", "At Sb2 the quadrupole coupling comes out as 2.76 mm/s in size. That isn't given as a value, since a coarser mesh of k-points changes it by 1.31 mm/s.", "At Sb2 the calculation gives a contact hyperfine field of size 4.6 T.", "The remaining notes are on the crystal's structure and ground state.", "In its magnetic order, a distortion strains the crystal by up to 0.4% and shifts atoms by up to 0.10 Å, which is averaged out in the structure that is given."]}, "run_times": {"this_property": ["r²SCAN single point with electric field gradients, 2 runs (20 atoms, spin-polarised): 7.3 min (400 k-points) and 10 min (192 k-points) on 16 vCPUs (Intel Xeon).", "r²SCAN single point (20 atoms, 192 k-points, spin-polarised): 8.7 min on 16 vCPUs (Intel Xeon).", "Together these used 7.0 vCPU-hours."]}}